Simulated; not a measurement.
{"series": "Al through openings in monolayer InSe", "what_changes": "the opening", "about": "These values are gathered from the members' own records, and the series may have further members that aren't given here. A pair of members is compared in the methods that have both. The methods disagree on it if two put it in opposite orders, each by more than any stated margin, and it's otherwise too close to tell if one is within that margin. Signs are counted likewise. A percentage is null where the mean size is within the margin. Agreement between methods doesn't show that they're right.", "quantities": [{"quantity": "the barrier for one neutral atom to pass through, from where it lands on the upper face (0 where it falls into the opening; a low one can hide a deep trap, as it leaves out the energy to get away), in eV", "methods_and_checks": ["Plane-wave PAW DFT in our DFT code, on a neutral, free-standing sheet. r²SCAN+rVV10 (in TaS₂ and NbS₂, rev-vdW-DF2) relaxed the minima and paths, which the learned potential PET-MAD-S 1.6 proposed, and the other functionals are single points at its structures. The barriers are unchecked, as we found no measured one for a metal's passage through a known opening. Against related measurements, mostly on supported sheets or bulk crystals, r²SCAN+rVV10 missed two of our marks. Taking a top under the free atom's energy plus 0.3 eV as passable, it gave 4 of 5 reported outcomes (3 of them inferred with DFT's help), but not the only one that was blocked, Au at bilayer silica. For K on graphene it gave a binding 46% (0.46 eV) stronger, and a height just over 7% lower, than those on graphite, against marks of 25% and 7%. It met our marks on 6 bond lengths in graphene's holes (1.2% off on average; 4 are EXAFS fits of N-doped carbon powders) and on adatoms' sites and magnetism (5 of 6 right, but not Co's site). The search can miss a lower path or minimum. A second one, with other random starts and twice the effort, moved 5 of 58 random cases' barriers by over 0.1 eV: one down by 0.4 eV (53%), and four up by 8 to 14%. Another learned potential led DFT to a barrier over 0.1 eV lower in 2 of 27 (by 4 to 5%), and to such a deeper minimum in 1 of 28 (by 7% of its binding). Cells about twice as large moved 10 barriers by 0.05 eV on average (1.5% of their mean, but 45% of the smallest), and their binding energies by up to 7%, though the cases that depend most on the k-mesh weren't among them. In 4 cases VASP, on the same structures, differed by up to 0.02 eV in the barrier (at most 8%) and up to 0.13 eV in the binding energy (29% of that one)."], "members": [{"member": "no defect", "note": "The finer k-mesh moved r²SCAN+rVV10's binding energy from 1.36 to 1.07 eV, so it probably depends on the cell's size too. On that mesh the guest leaves a band partly filled, which at this coverage costs an energy that a lone atom wouldn't pay.", "r²SCAN+rVV10": 0.69, "HSE06+rVV10": 0.68, "rev-vdW-DF2": 0.92, "RPBE": 0.96}, {"member": "one Se vacancy in the upper face", "note": "A trap lies on the path, out of which the atom has to climb about 2.1 eV in r²SCAN+rVV10, more than the barrier from above. On the way from below the atom meets a trap, out of which it has to climb about 1.8 eV in r²SCAN+rVV10, more than the barrier from that side.", "r²SCAN+rVV10": 0.96, "HSE06+rVV10": 1.0, "rev-vdW-DF2": 0.88, "RPBE": 0.88}], "agreement": {"margin": 0.1, "all methods": {"on_each_member's_sign": {"agree": 2, "disagree": 0}, "on_each_pair's_order": {"agree": 0, "disagree": 0, "too_close_to_tell": 1}}, "HSE06+rVV10 against r²SCAN+rVV10": {"on_each_member's_sign": {"agree": 2, "disagree": 0}, "on_each_pair's_order": {"agree": 1, "disagree": 0}, "mean_difference": 0.015, "mean_absolute_difference_as_percent_of_the_mean_size": 3.0, "mean_absolute_difference_in_changes_between_members_as_percent_of_their_mean_size": 18.5}, "rev-vdW-DF2 against r²SCAN+rVV10": {"on_each_member's_sign": {"agree": 2, "disagree": 0}, "on_each_pair's_order": {"agree": 0, "disagree": 0, "too_close_to_tell": 1}, "mean_difference": 0.075, "mean_absolute_difference_as_percent_of_the_mean_size": 18.8, "mean_absolute_difference_in_changes_between_members_as_percent_of_their_mean_size": 114.8}, "RPBE against r²SCAN+rVV10": {"on_each_member's_sign": {"agree": 2, "disagree": 0}, "on_each_pair's_order": {"agree": 0, "disagree": 0, "too_close_to_tell": 1}, "mean_difference": 0.095, "mean_absolute_difference_as_percent_of_the_mean_size": 21.2, "mean_absolute_difference_in_changes_between_members_as_percent_of_their_mean_size": 129.6}}}, {"quantity": "the atom's binding energy in the deepest minimum that was found at the opening with the sheet's atoms in their places, from the free atom (positive where it binds), in eV", "methods_and_checks": ["Plane-wave PAW DFT in our DFT code, on a neutral, free-standing sheet. r²SCAN+rVV10 (in TaS₂ and NbS₂, rev-vdW-DF2) relaxed the minima and paths, which the learned potential PET-MAD-S 1.6 proposed, and the other functionals are single points at its structures. The barriers are unchecked, as we found no measured one for a metal's passage through a known opening. Against related measurements, mostly on supported sheets or bulk crystals, r²SCAN+rVV10 missed two of our marks. Taking a top under the free atom's energy plus 0.3 eV as passable, it gave 4 of 5 reported outcomes (3 of them inferred with DFT's help), but not the only one that was blocked, Au at bilayer silica. For K on graphene it gave a binding 46% (0.46 eV) stronger, and a height just over 7% lower, than those on graphite, against marks of 25% and 7%. It met our marks on 6 bond lengths in graphene's holes (1.2% off on average; 4 are EXAFS fits of N-doped carbon powders) and on adatoms' sites and magnetism (5 of 6 right, but not Co's site). The search can miss a lower path or minimum. A second one, with other random starts and twice the effort, moved 5 of 58 random cases' barriers by over 0.1 eV: one down by 0.4 eV (53%), and four up by 8 to 14%. Another learned potential led DFT to a barrier over 0.1 eV lower in 2 of 27 (by 4 to 5%), and to such a deeper minimum in 1 of 28 (by 7% of its binding). Cells about twice as large moved 10 barriers by 0.05 eV on average (1.5% of their mean, but 45% of the smallest), and their binding energies by up to 7%, though the cases that depend most on the k-mesh weren't among them. In 4 cases VASP, on the same structures, differed by up to 0.02 eV in the barrier (at most 8%) and up to 0.13 eV in the binding energy (29% of that one)."], "members": [{"member": "no defect", "note": "The finer k-mesh moved r²SCAN+rVV10's binding energy from 1.36 to 1.07 eV, so it probably depends on the cell's size too. On that mesh the guest leaves a band partly filled, which at this coverage costs an energy that a lone atom wouldn't pay.", "r²SCAN+rVV10": 1.07, "HSE06+rVV10": 1.14, "rev-vdW-DF2": 1.43, "RPBE": 0.9}, {"member": "one Se vacancy in the upper face", "note": "In r²SCAN+rVV10 a minimum with an atom of the sheet out of its place lies 0.52 eV deeper.", "r²SCAN+rVV10": 2.66, "HSE06+rVV10": 2.72, "rev-vdW-DF2": 2.21, "RPBE": 1.72}], "agreement": {"margin": 0.1, "all methods": {"on_each_member's_sign": {"agree": 2, "disagree": 0}, "on_each_pair's_order": {"agree": 1, "disagree": 0}}, "HSE06+rVV10 against r²SCAN+rVV10": {"on_each_member's_sign": {"agree": 2, "disagree": 0}, "on_each_pair's_order": {"agree": 1, "disagree": 0}, "mean_difference": 0.065, "mean_absolute_difference_as_percent_of_the_mean_size": 3.5, "mean_absolute_difference_in_changes_between_members_as_percent_of_their_mean_size": 0.6}, "rev-vdW-DF2 against r²SCAN+rVV10": {"on_each_member's_sign": {"agree": 2, "disagree": 0}, "on_each_pair's_order": {"agree": 1, "disagree": 0}, "mean_difference": -0.045, "mean_absolute_difference_as_percent_of_the_mean_size": 21.7, "mean_absolute_difference_in_changes_between_members_as_percent_of_their_mean_size": 50.9}, "RPBE against r²SCAN+rVV10": {"on_each_member's_sign": {"agree": 2, "disagree": 0}, "on_each_pair's_order": {"agree": 1, "disagree": 0}, "mean_difference": -0.555, "mean_absolute_difference_as_percent_of_the_mean_size": 29.8, "mean_absolute_difference_in_changes_between_members_as_percent_of_their_mean_size": 48.4}}}]}